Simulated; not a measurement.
{"formula": "Sc3CrS6", "space_group": "R-3", "property": "dielectric response", "method": {"name": "r²SCAN finite displacements for the vibrations and the Born charges, by forces and Berry phases, and HSE06 perturbation theory for the electronic permittivity, at 0 K, in its magnetic order", "program": "dft", "known_error": "In our tests of this method on magnetic insulators in which HSE06 gave a value, most of them with a U, the electronic permittivity was typically 5% from the measured one (12 crystals, whose mean errors reached 10%), and the static one typically 7% (15, many measured at room temperature, whose mean errors reached 21%)."}, "notes": ["Perturbation theory here doesn't take r²SCAN with spin, so the electronic permittivity is HSE06's, on the same structure.", "The indices and the reflectance, at normal incidence, hold well below the gap and above the vibrations, and the polarisability is by Clausius and Mossotti's relation. A single permittivity is a mean over directions, and the single index and the reflectance follow from the mean electronic permittivity. The principal indices are listed lowest first, and the birefringence is their spread.", "Tensors have x along a and y in the plane of a and b, and a Born tensor is that of the atom at its site's listed position, with a row for each direction of the field. An element's sites are numbered in the structure's order.", "The listed frequencies are harmonic, at Γ and transverse, with each degenerate set given once. Stability away from Γ wasn't calculated.", "The remaining notes are on the crystal's structure and ground state.", "r²SCAN can choose the wrong magnetic order, or give one to a crystal that really has none."], "caution": "Some of these results are doubtful; see the notes after them.", "structure": {"cell": {"a": 6.378, "c": 17.191}, "sites": [["Sc", "3a", 0, 0, 0], ["Sc", "6c", 0, 0, 0.3163], ["Cr", "3b", 0, 0, 0.5], ["S", "18f", 0.0149, 0.3151, 0.5835]], "relaxed_in": "r²SCAN", "starting_structure": "a calculated one from the Alexandria database"}, "values": {"static_permittivity": 16.9, "electronic_permittivity": 7.31, "ionic_permittivity": 9.63, "refractive_index": 2.7, "principal_refractive_indices": [2.699, 2.699, 2.713], "birefringence": 0.014, "reflectance_below_the_gap": 0.212, "electronic_polarisability_Å3_per_formula_unit": 32.7, "static_permittivity_tensor": [[18.5, 0, 0], [0, 18.5, 0], [0, 0, 13.9]], "electronic_permittivity_tensor": [[7.28, 0, 0], [0, 7.28, 0], [0, 0, 7.36]], "born_charges_e": [{"site": "Sc1", "mean": 4.27, "tensor": [[4.87, -0.95, 0], [0.95, 4.87, 0], [0, 0, 3.06]]}, {"site": "Sc2", "mean": 3.73, "tensor": [[4.14, 0.51, 0], [-0.51, 4.14, 0], [0, 0, 2.91]]}, {"site": "Cr", "mean": 3.18, "tensor": [[2.57, -0.03, 0], [0.03, 2.57, 0], [0, 0, 4.4]]}, {"site": "S", "mean": -2.48, "tensor": [[-2.48, 0.37, 0.3], [0.39, -2.76, -0.8], [0.39, -0.97, -2.21]]}], "infrared_active_frequencies_cm-1": [133, 172, 195, 232, 246, 257, 281, 311, 317, 326], "permittivity_that_each_adds": [0.02, 0.05, 2.51, 0.89, 2.16, 0.3, 1.79, 0.94, 0.43, 0.54], "other_optical_frequencies_cm-1": [146, 190, 224, 256, 266, 276, 318, 353], "highest_polar_longitudinal_frequency_cm-1": 409}, "ground_state": {"method": "r²SCAN", "program": "dft", "energy_above_hull_meV_per_atom": 54, "magnetic_order": "ferromagnetic"}, "notes_on_the_results": {"notes": ["Of the 9.63 that the ions add to the mean permittivity, 2.51 comes from the vibration at 195 cm⁻¹ (kinetic energy 63% S and 31% Sc), 2.16 from that at 246 cm⁻¹ (61% S and 37% Sc) and 1.79 from that at 281 cm⁻¹ (38% Sc, 33% Cr and 30% S). The polar vibrations' mean frequency, weighted by what each adds and taken over inverse squares, is 241 cm⁻¹.", "The lowest optical vibration's kinetic energy is 74% Sc and 26% S, and the highest one's 99% S.", "Where the gap without exact exchange is narrow or closed, as it is here, HSE06's electronic permittivity can be far off.", "The structure's symmetry forbids piezoelectricity.", "For comparison, the crystal was relaxed again and calculated wholly in PBEsol, with a U of 2.8 eV on Cr. Its volume there is 3.0% smaller. Its gap on the k-mesh is then 0.59 eV. That gives a mean electronic permittivity of 10.49 and a static one of 20.3, with the lowest vibration at 127 cm⁻¹. That relaxation, and any run in PBEsol with phonons or Berry phases, count in this record's times, but not in its values.", "The remaining notes are on the crystal's structure and ground state.", "Without a U, the gap in r²SCAN of a compound with moments on an open d shell can be several times too narrow."]}, "run_times": {"this_property": ["r²SCAN finite-difference Γ-point phonons with their ground state (10 atoms, 5×5×5 k-mesh, spin-polarised): 3.1 min on 16 vCPUs (Intel Xeon).", "r²SCAN single point with Berry-phase polarisation, 11 runs (10 atoms, 6×6×6 k-mesh, spin-polarised): 6 to 59 s each on 16 vCPUs, summing to 4.6 min.", "HSE06 single point (10 atoms, 50 k-points, spin-polarised): 60 s on 16 vCPUs (Intel Xeon).", "HSE06 DFPT permittivity and Born charges with their ground state (10 atoms, 50 k-points, further k-points of its own for the field's response, spin-polarised): 4.0 min on 32 vCPUs (Intel Xeon).", "PBEsol+U single point, 2 runs (10 atoms, spin-polarised): 17 s (4×4×4 k-mesh) and 17 s (6×6×6 k-mesh) on 4 vCPUs.", "PBEsol+U relaxation (10 atoms, 98 k-points, spin-polarised, 6 steps): 10 s on 16 vCPUs (Intel Xeon).", "PBEsol+U single point with band energies (10 atoms, 6×6×6 k-mesh, bands at 145 k-points, spin-polarised): 14 s on 16 vCPUs (Intel Xeon).", "PBEsol+U single point with band energies (10 atoms, 6×6×6 k-mesh, bands at 25 k-points, spin-polarised): 12 s on 4 vCPUs (AMD EPYC).", "PBEsol+U DFPT Γ-point phonons, permittivity and Born charges with their ground state (10 atoms, 5×5×5 k-mesh, further k-points of its own for the field's response, spin-polarised): 72 s on 16 vCPUs (Intel Xeon).", "Together these used 4.9 vCPU-hours."]}}